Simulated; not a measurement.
{"formula": "Co4NiIr3", "space_group": "C2/m", "property": "magnetic ground state among collinear orders", "method": {"name": "r²SCAN", "program": "dft", "known_error": "On metals of V to Ni other than oxides and halides in our tests, it told rightly whether a magnet has a net moment or is an antiferromagnet in 82 of 96, made strong magnets' net moments 14% too large on average, and gave moments to 13 of 22 that have no magnetic order. Its competing phases and elements may have used any of our builds. Put on one zero, their energies agreed within 0.13 meV per atom in nine of ten, but about one magnetic run in fifty ended in another state."}, "notes": ["The moments are spins alone, and a site's is that within a sphere whose radius is about 0.4 of its atom's shortest bond.", "A label such as Co1 counts that element's sites, in the structure's order.", "The values with spin–orbit coupling rest on a further run, with no atom moved and the spins started along c. All the others leave it out.", "Moments that are too large can reverse the polarisation's sign, as they do in iron.", "r²SCAN puts the magnetic metals Cr, Fe and Co too low in energy beside many of their compounds, so one that has been made can seem unstable, most of all where that element is among its competing phases.", "In our tests r²SCAN made most magnetic metals' net moments too large, a few by over half. A weak moment can be several times too large, and even a large one may not be real.", "The magnetic orders were compared without spin–orbit coupling, which is strong on Ir, and can change which is lowest."], "caution": "Some of these results are doubtful; see the notes after them.", "structure": {"cell": {"a": 8.146, "b": 3.709, "c": 7.379, "beta": 116.89}, "sites": [["Co", "4i", 0.2484, 0, 0.3701], ["Co", "4i", 0.2505, 0, 0.8775], ["Ni", "2a", 0, 0, 0], ["Ir", "2c", 0, 0, 0.5], ["Ir", "4i", 0.4996, 0, 0.2398]], "relaxed_in": "r²SCAN", "starting_structure": "a calculated one from the Alexandria database"}, "values": {"magnetic_order": "ferromagnetic", "kind_of_order_is_decided_in_this_method": true, "net_moment_μB_per_formula_unit": 11.36, "magnetisation_T": 1.33, "site_moments_μB": {"Co1": 2.16, "Co2": 2.18, "Ni": 0.81, "Ir1": 0.73, "Ir2": 0.78}, "spin_polarisation_at_fermi_level_percent": -46, "with_spin_orbit": {"sizes_of_spin_moments_μB": {"Co": 2.14, "Ni": 0.8, "Ir": 0.72}, "net_spin_moment_μB_per_formula_unit": 11.12}, "without_it_on_the_same_k_points": {"sizes_of_spin_moments_μB": {"Co": 2.17, "Ni": 0.82, "Ir": 0.77}, "net_spin_moment_μB_per_formula_unit": 11.41}, "list_of_orders": [{"order": "parallel spins", "energy_meV_per_magnetic_atom": 0}, {"order": "spins opposed in none of the Co2–Ir2 pairs at 2.52 Å, none of the Co2–Ni pairs at 2.59 Å, all of the Co1–Co1 pairs at 2.66 Å and none of the Co1–Co2 pairs at 3.62 Å (0.5 μB on Ir)", "energy_meV_per_magnetic_atom": 22}, {"order": "spins opposed in none of the Co1–Co1 pairs at 2.66 Å and all of the Co1–Co2 pairs at 3.62 Å (no moment on Ni and no moment on Ir)", "energy_meV_per_magnetic_atom": 24}, {"order": "spins opposed in all of the Co2–Ir2 pairs at 2.52 Å, all of the Co1–Co1 pairs at 2.66 Å and all of the Co1–Co2 pairs at 3.62 Å (0.1 μB on Ni and 0.2 μB on only half of the Ir)", "energy_meV_per_magnetic_atom": 108}]}, "ground_state": {"method": "r²SCAN", "program": "dft", "energy_above_hull_meV_per_atom": 67}, "notes_on_the_results": {"notes": ["By their coarse meshes of k-points, the list's energies can be several meV off.", "The polarisation is averaged over about 0.1 eV, and is negative since it favours the minority spin.", "This is the lowest state found from 38 collinear starts. The list's distances and energies, per Co or Ni atom, are from rougher runs with fewer k-points, on the structure relaxed from parallel spins. With the two compared states relaxed and with the full k-points, the best other state lies 12.9 meV per Co or Ni atom higher. The list leaves out further states, from +57 up."]}}